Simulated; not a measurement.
{"formula": "Re2SeS3", "space_group": "P-1", "property": "spin–orbit splittings at the band edges", "method": {"name": "r²SCAN with spin–orbit coupling", "program": "dft", "known_error": "In our tests on 11 semiconductors with no atom heavier than tellurium, r²SCAN's split-off energies were typically 5% under the measured ones (in Carrier and Wei, arXiv:cond-mat/0403409), while its gaps are usually too narrow, and its spin splittings have had only one test against measurement (Sakano et al., arXiv:1205.3005)."}, "notes": ["The bands, and so the gap, were made self-consistent with spin–orbit coupling, with no atom moved.", "The crystal has an inversion, which with time reversal keeps every level twofold, so no band's spins are split.", "Coordinates of k are in the reciprocal axes of the conventional cell.", "The remaining notes are on the crystal's structure and ground state.", "The gap in r²SCAN+rVV10 is typically 20 to 30% too narrow, by our tests."], "values": {"r²SCAN_gap_without_the_coupling_eV": 1.15, "r²SCAN_gap_with_the_coupling_eV": 1.05, "valence_top_at": "near k = (0.04, −0.18, 0.28)", "conduction_bottom_at": "zone-boundary point k = (0, 0, 0.5)", "valence_spin_splitting_meV": 0, "valence_spin_splitting_coefficient_α_eV_Å": 0, "conduction_spin_splitting_meV": 0, "conduction_spin_splitting_coefficient_α_eV_Å": 0}, "structure": {"cell": {"a": 6.434, "b": 6.575, "c": 6.479, "alpha": 91.08, "beta": 104.25, "gamma": 118.93}, "sites": [["Re", "2i", 0.012, 0.2082, 0.0021], ["Re", "2i", 0.4371, 0.1878, 0.0076], ["Se", "2i", 0.2529, 0.6316, 0.2147], ["S", "2i", 0.2343, 0.8517, 0.7537], ["S", "2i", 0.2398, 0.1101, 0.282], ["S", "2i", 0.2795, 0.3948, 0.7872]], "relaxed_in": "r²SCAN+rVV10", "starting_structure": "a calculated one from the Open Quantum Materials Database"}, "ground_state": {"method": "r²SCAN+rVV10", "program": "dft", "energy_above_hull_meV_per_atom": 3, "magnetic_order": "none"}, "notes_on_the_results": {"notes": ["Without the coupling, neither edge is a threefold level that lies clear of the other bands, so no split-off energy is given."]}, "run_times": {"this_property": ["r²SCAN single point, 2 runs (12 atoms): 8 s (48 k-points) and 32 s (180 k-points) on 4 vCPUs.", "r²SCAN single point with band energies, 2 runs (12 atoms, 48 k-points): 22 s (bands at 23 k-points) and 36 s (bands at 191 k-points) on 4 vCPUs (Intel Xeon).", "r²SCAN+SOC single point with band energies (12 atoms, 48 k-points, with a search for the band edges over many further k-points): 23 s on 16 vCPUs (Intel Xeon).", "Together these used 13 vCPU-minutes."]}}